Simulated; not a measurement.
{"formula": "LaNi2P2", "space_group": "I4/mmm", "property": "electric field gradients and quadrupole couplings", "method": {"name": "r²SCAN", "program": "our DFT code", "known_error": "In our tests on 74 crystals, 83 quadrupole couplings of various elements lay typically 10% from the measured ones, and within 25% four times in five, though small ones can be far off."}, "notes": ["The gradients are for atoms at rest. Vzz is the tensor's principal value of largest size. A coupling is the size of eQVzz/h, for the isotope's tabulated quadrupole moment Q (Stone, IAEA, INDC(NDS)-0833, 2021).", "The gradient at Ni is less sure than the known error says. In our repeats of gradients over 0.3 × 10²¹ V/m² that passed our other checks, our DFT code's and VASP's sizes differed by over a quarter at 17 of 48 sites of Ni and 12 of 44 of Ir, against 4% of all others."], "caution": "Some of these results are doubtful; see the notes after them.", "structure": {"cell": {"a": 3.902, "c": 10.529}, "sites": [["La", "2a", 0, 0, 0], ["Ni", "4d", 0, 0.5, 0.25], ["P", "4e", 0, 0, 0.3559]], "relaxed_in": "r²SCAN", "starting_structure": "a measured one from the Crystallography Open Database"}, "values": {"sites": {"La": {"Vzz_1e21_V_per_m2": 0.35, "asymmetry": 0.0, "Vzz_axis": "along c", "isotope": "139La", "quadrupole_coupling_size_MHz": 1.75, "highest_NQR_line_MHz": 0.374}, "Ni": {"Vzz_1e21_V_per_m2": 1.7, "asymmetry": 0.0, "isotope": "61Ni", "quadrupole_coupling_size_MHz": 6.66, "highest_NQR_line_MHz": 3.33}, "P": {"Vzz_1e21_V_per_m2": 3.55, "asymmetry": 0.0}}}, "ground_state": {"method": "r²SCAN", "program": "our DFT code", "energy_above_hull_meV_per_atom": 14, "magnetic_order": "none"}, "notes_on_the_results": {"notes": ["At Ni and P, a coarser mesh of k-points may change the gradient by up to a quarter, or by 0.04 × 10²¹ V/m² where it is small.", "The remaining notes are on the crystal's structure and ground state.", "Its cell's c ends 9% longer than in the measured structure from which it began, which is beyond the usual error."]}, "run_times": {"this_property": ["Our DFT code, r²SCAN single point with electric field gradients, 2 runs (5 atoms): 15 s (2,304 k-points) and 29 s (5,400 k-points) on 4 vCPUs (AMD EPYC)."]}}